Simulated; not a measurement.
{"material": "ZrMo2", "structure_type": "space group Fd-3m", "space_group": "Fd-3m (227)", "method": "Plane-wave PAW DFT, on a perfect, fully ordered crystal. r²SCAN, PBEsol and RPBE each relaxed it at 0 K within its space group, and searched its primitive cell for a lower electronic or magnetic state. Each keeps its own lattice. The main method is r²SCAN, whose lattice and moments any further method takes, with no such search. Spin–orbit coupling is left out unless it's named. Each film or square line is a flawless single crystal at 295 K, with the bulk's bands, and with walls that are assumed to scatter every electron diffusely. Grain boundaries, liners, surface states and confinement are left out, so the narrowest widths only show that model's limit. It's solved in the relaxation-time approximation, in which each state takes the transport time of the nearest patch of the Fermi surface in the bulk's full Boltzmann solution for scattering by phonons. A mean is over 192 evenly spread orientations, as for long grains in series.", "lab_check": "This model passed its lab check on elemental metals' films. With diffuse faces the main method differed from 16 measured rises in resistivity of thin single-crystal films, of 6 elemental metals and nearly all from one laboratory, by 39% on average (12 too low), where our limit for passing is 50%, and gave about half of the one magnet's. It differed from 12 less certain values by a factor of 1.5 on average. An earlier study of this model missed a stricter limit on more films. Lines are unchecked. No compound has a firm check.", "conventional_cell_by_method": {"r²SCAN": {"a_A": 7.5942}, "PBEsol": {"a_A": 7.532}, "RPBE": {"a_A": 7.6501}}, "primitive_cell_in_r²SCAN": {"vectors_A": [[0.0, 3.7971, 3.7971], [3.7971, 0.0, 3.7971], [3.7971, 3.7971, 0.0]], "fractional_sites": [["Zr", 0.75, 0.75, 0.75], ["Zr", 0.5, 0.5, 0.5], ["Mo", 0.125, 0.125, 0.125], ["Mo", 0.125, 0.125, 0.625], ["Mo", 0.125, 0.625, 0.125], ["Mo", 0.625, 0.125, 0.125]]}, "largest_difference_from_a_fuller_solution_on_the_Cartesian_axes_at_5_to_20_nm_percent": {"r²SCAN": 0.2, "PBEsol": 0.3, "RPBE": 0.2, "r²SCAN with spin–orbit coupling": 0.3}, "widths_nm": [2, 3, 4, 5, 7, 10, 15, 20, 30, 50], "mean_resistivity_uohm_cm": {"r²SCAN": {"bulk": 12.9, "film": [38.9, 31.1, 26.9, 24.3, 21.2, 18.7, 16.7, 15.7, 14.7, 13.9], "line": [71.2, 52.0, 42.3, 36.4, 29.6, 24.5, 20.5, 18.5, 16.5, 15.0]}, "PBEsol": {"bulk": 12.5, "film": [37.3, 29.8, 25.8, 23.3, 20.4, 18.0, 16.1, 15.2, 14.2, 13.5], "line": [67.8, 49.6, 40.4, 34.8, 28.4, 23.5, 19.7, 17.8, 15.9, 14.5]}, "RPBE": {"bulk": 13.5, "film": [39.8, 31.9, 27.7, 25.0, 21.9, 19.4, 17.4, 16.4, 15.4, 14.6], "line": [72.1, 52.8, 43.1, 37.2, 30.3, 25.2, 21.1, 19.1, 17.2, 15.6]}, "r²SCAN with spin–orbit coupling": {"bulk": 12.9, "film": [38.9, 31.1, 27.0, 24.3, 21.2, 18.7, 16.7, 15.7, 14.7, 14.0], "line": [71.2, 52.1, 42.3, 36.5, 29.7, 24.5, 20.5, 18.5, 16.5, 15.0]}}, "least_and_most_of_the_orientations_tried_in_r²SCAN_uohm_cm": {"film": {"5 nm": [22.4, 26.3], "10 nm": [17.9, 19.6], "20 nm": [15.4, 16.1]}, "line": {"5 nm": [33.1, 39.0], "10 nm": [23.3, 25.8], "20 nm": [18.0, 19.1]}}, "by_top_face_in_r²SCAN_uohm_cm": {"(001), with the current along [110]": {"film": {"5 nm": 24.1, "10 nm": 18.8, "20 nm": 15.8}, "line": {"5 nm": 33.1, "10 nm": 23.3, "20 nm": 18.1}}, "(001), with the current at right angles to [110]": {"film": {"5 nm": 24.1, "10 nm": 18.8, "20 nm": 15.8}, "line": {"5 nm": 33.1, "10 nm": 23.3, "20 nm": 18.1}}, "(110), with the current along [1-10]": {"film": {"5 nm": 23.1, "10 nm": 18.1, "20 nm": 15.4}, "line": {"5 nm": 33.1, "10 nm": 23.3, "20 nm": 18.1}}, "(110), with the current at right angles to [1-10]": {"film": {"5 nm": 26.3, "10 nm": 19.6, "20 nm": 16.1}, "line": {"5 nm": 39.0, "10 nm": 25.8, "20 nm": 19.1}}, "(111), with the current along [10-1]": {"film": {"5 nm": 22.4, "10 nm": 17.9, "20 nm": 15.4}, "line": {"5 nm": 33.2, "10 nm": 23.3, "20 nm": 18.0}}, "(111), with the current at right angles to [10-1]": {"film": {"5 nm": 22.4, "10 nm": 17.9, "20 nm": 15.4}, "line": {"5 nm": 36.8, "10 nm": 24.5, "20 nm": 18.4}}}, "mean_resistivity_of_a_10_nm_line": {"range_across_methods_as_percent_of_their_mean": 6.9, "over_copper's_in_the_same_functional": {"r²SCAN": 3.01, "PBEsol": 2.93, "RPBE": 2.9, "r²SCAN with spin–orbit coupling": 3.02}}, "mean_resistivity_of_a_5_nm_line": {"range_across_methods_as_percent_of_their_mean": 6.5, "over_copper's_in_the_same_functional": {"r²SCAN": 2.51, "PBEsol": 2.42, "RPBE": 2.41, "r²SCAN with spin–orbit coupling": 2.51}}, "run_times": ["r²SCAN relaxation of the crystal, with a search for lower electronic states, in the DFT code (6 atoms): 35 s on 32 vCPUs (AMD EPYC).", "PBEsol relaxation of the crystal, with a search for lower electronic states, in the DFT code (6 atoms): 19 s on 32 vCPUs (AMD EPYC).", "RPBE relaxation of the crystal, with a search for lower electronic states, in the DFT code (6 atoms): 20 s on 32 vCPUs (AMD EPYC).", "r²SCAN phonons and phonon-limited resistivity, in the DFT code (6 atoms): 40 s on one H100.", "PBEsol phonons and phonon-limited resistivity, in the DFT code (6 atoms): 42 s on one H100.", "RPBE phonons and phonon-limited resistivity, in the DFT code (6 atoms): 38 s on one H100.", "r²SCAN with spin–orbit coupling phonons and phonon-limited resistivity, in the DFT code (6 atoms): 97 s on one H100."]}